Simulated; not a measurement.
{"formula": "V2Rh3Ir3", "space_group": "Pm", "property": "orbital make-up of the electronic states", "method": {"name": "r²SCAN, with Löwdin's projections of the states", "program": "our DFT code", "known_error": "In our tests on 61 crystals, our DFT code and VASP agreed within 0.05 eV on a centre and 1 point on a share nine times in ten, but another choice of orbitals often changes a share by 10 to 60% of itself, and typically moves a centre by 0.1 eV, or by 0.3 for an early metal's d and 0.7 for a metal's p."}, "notes": ["Our DFT code projects the states on free atoms' orbitals, made orthogonal by Löwdin's method, and our own script averages over energy, so counts and shares are approximate.", "A shell's centre is the mean energy of the middle 80% of its filled states, over all its element's atoms, and its marks are the means around their 10% and 90% points. Its count includes its share of the bonds, so a formally empty shell has one too.", "Energies are from the Fermi level, and states are counted down to −12 eV, or −17 for V 3d. A shell may have gaps between its marks, so its centre is a mean and needn't be a level. Weight in a distant band can pull a mark far out, and the centre too.", "Densities of states are of both spins, and are converged to about 5%, except beside narrow peaks and in dips. Those at the Fermi level are averaged over about 0.1 eV, so beside a steep edge they take in its tail.", "The rest of the states lies in shells that aren't named, such as most elements' outer s, or in no orbital, as between the atoms. Most metals' empty p shells aren't projected on, so their neighbours' counts and shares take in part of that weight.", "These states are calculated without spin–orbit coupling, which would split Ir 5d."], "structure": {"cell": {"a": 5.387, "b": 4.306, "c": 5.399, "beta": 119.75}, "sites": [["V", "1a", 0, 0, 0], ["V", "1b", 0.3343, 0.5, 0.6728], ["Rh", "1a", 0.002, 0, 0.5027], ["Rh", "1a", 0.5003, 0, 0.5042], ["Rh", "1b", 0.8353, 0.5, 0.1704], ["Ir", "1a", 0.5007, 0, 1.0011], ["Ir", "1b", 0.3331, 0.5, 0.1698], ["Ir", "1b", 0.8347, 0.5, 0.6709]], "relaxed_in": "r²SCAN", "starting_structure": "a calculated one from the Open Quantum Materials Database"}, "values": {"filled_shells": {"V 3d": {"electrons_per_atom": 3.8, "centre_eV": -2.37, "lower_mark_eV": -5.5, "upper_mark_eV": -0.5}, "Rh 4d": {"electrons_per_atom": 8.2, "centre_eV": -3.38, "lower_mark_eV": -5.9, "upper_mark_eV": -1.1}, "Ir 5d": {"electrons_per_atom": 7.8, "centre_eV": -3.7, "lower_mark_eV": -6.1, "upper_mark_eV": -1.1}}, "states_at_the_fermi_level_per_eV_per_atom": 0.44, "mean_states_per_eV_per_atom_in_ranges_from_the_fermi_level": {"−1.5 to 0 eV": 0.97, "−0.3 to 0 eV": 0.49, "0 to 0.3 eV": 0.49, "0 to 1.5 eV": 1.09}, "shares_at_the_fermi_level_percent": {"Rh 4d": 35, "Ir 5d": 34, "V 3d": 20, "the rest": 12}, "states_at_the_fermi_level_per_eV_per_atom_of_its_element": {"V 3d": 0.34, "Rh 4d": 0.4, "Ir 5d": 0.4}}, "ground_state": {"method": "r²SCAN", "program": "our DFT code", "energy_above_hull_meV_per_atom": 0, "magnetic_order": "none"}, "notes_on_the_results": {"notes": ["Within 1.5 eV of the Fermi level the density of states, per eV and atom and averaged over about 0.1 eV, is highest (1.73) at +1.05 eV. Within 1.5 eV of the Fermi level it is lowest (0.44) at the Fermi level."]}, "run_times": {"this_property": ["Our DFT code, r²SCAN single point with density of states (8 atoms, 8×8×8 k-mesh, 2,940-point k-mesh for the density of states): 76 s on 16 vCPUs (AMD EPYC)."]}}